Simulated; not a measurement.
{"formula": "TiV3O9", "space_group": "C2/c", "property": "surface energy and work function", "of": {"face": "(1 0 -1)", "terminations": ["O, with O at 1.08 Å beneath it as cut", "O, with O at 0.73 Å beneath it as cut"]}, "method": {"name": "r²SCAN on a slab", "program": "dft", "known_error": "In our r²SCAN tests on four faces of Fe and Ni, work functions were 0.25 to 1.0 eV too low, and Fe's mean surface energy matched measurement; other magnets' are untested."}, "notes": ["The slab was started in the crystal's magnetic order, and no other was tried at the face.", "The surface stress is rough: in our test on one face of a metal, it went from 0.8 to 1.9 N/m with the mesh and the thickness.", "The cut isn't flat, but goes round some atoms.", "The cut breaks 5.0 Ti–O (1.96 to 1.97 Å) and 2.5 V–O (1.79 Å) bonds per nm², for the two new faces together.", "The slab's two sides differ, so its energy and stress are their means, and any pair of numbers is in the order of the terminations.", "In r²SCAN+U (U = 1.4 eV on Ti and 1 eV on V) the crystal has a gap of 0.35 eV. Here it's relaxed and cut without the U, which our slabs keep only for closed shells, or for magnets with a clear gap. The slab's d or f electrons may still have settled in other orbitals than the crystal's, which isn't checked directly.", "The slab's atoms weren't shaken in DFT, so any distortion that orders the orbitals at the face may have been missed. In our tests with a U on six faces whose ions have a choice of orbitals, shaking lowered two surface energies, by 12 and 23%.", "The slab is bare and stoichiometric. A learned potential (PET-OMat) chose its cut and starting positions, from which r²SCAN relaxed it, with its middle held. A reconstruction may have been missed, and no other thickness was tried.", "The remaining notes are on the crystal's structure and ground state.", "Without a U, r²SCAN can turn an insulating oxide or halide with moments into a metal.", "r²SCAN can give a metal moments that are too large, or that the real one lacks, and can choose the wrong order."], "caution": "Some of these results are doubtful; see the notes after them.", "values": {"mean_surface_energy_J_per_m2": 0.45, "work_function_eV": [6.2, 5.74], "mean_tensile_surface_stress_averaged_over_directions_N_per_m": 1.4, "outer_atoms_move_out_from_slab_middle_A": [{"O": -0.04}, {"O": 0.14}]}, "structure": {"cell": {"a": 14.094, "b": 6.985, "c": 10.095, "beta": 126.3}, "sites": [["Ti", "4c", 0.25, 0.25, 0], ["V", "4e", 0, 0.4727, 0.25], ["V", "8f", 0.1224, 0.099, 0.1808], ["O", "4a", 0, 0, 0], ["O", "8f", 0.0696, 0.3266, 0.193], ["O", "8f", 0.1035, 0.3869, 0.9069], ["O", "8f", 0.1634, 0.0392, 0.844], ["O", "8f", 0.2306, 0.1296, 0.1578]], "relaxed_in": "r²SCAN", "starting_structure": "a calculated one from the Alexandria database", "slab": {"atoms": 78, "thickness_A": 15.0, "surface_cell": {"a": 6.99, "b": 11.49, "gamma": 90.0}}}, "ground_state": {"method": "r²SCAN", "program": "dft", "energy_above_hull_meV_per_atom": 40, "magnetic_order": "ferromagnetic"}, "notes_on_the_results": {"notes": ["Relaxing forms new V–O bonds of 1.84 Å in place of severed ones.", "It moves V atoms by up to 1.1 Å, so the values are of a face that has rearranged, and may no longer end as it was cut.", "The remaining notes are on the crystal's structure and ground state.", "The crystal's relaxation began in space group Cc with 26 atoms in the primitive cell, and ended within 0.03 Å of the higher symmetry of space group C2/c.", "The ground state's Fermi level lies about 0.5 eV above a gap of about 2.2 eV, with 2 electrons between them for every 26 atoms."]}, "run_times": {"this_property": ["The learned potential PET-OMat, first guess at the structure, which DFT may not use (26 atoms): 13 s on 4 vCPUs (AMD EPYC).", "The learned potential PET-OMat, screening and relaxations of candidate slabs, 4 runs: from 2.3 min (at most 96 atoms, 1 face) to 11 min (at most 96 atoms, 12 faces) on 16 vCPUs (AMD EPYC), summing to 25 min.", "r²SCAN relaxation in a fixed cell, 5 runs (spin-polarised, cell with vacuum): from 6.9 min (52 atoms, 25 k-points, 10 steps) to 15 min (52 atoms, 30 k-points, 18 steps) on 16 vCPUs (AMD EPYC), summing to 49 min.", "r²SCAN single point, 8 runs (spin-polarised): from 2.0 min (52 atoms, 56 k-points, cell with vacuum) to 6.0 min (52 atoms, 49 k-points, cell with vacuum) on 16 vCPUs (AMD EPYC), summing to 33 min.", "Together these used 29 vCPU-hours.", "These runs were for 5 cuts of its faces together."]}}